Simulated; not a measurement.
{"formula": "Sn3TeS8", "space_group": "R-3m", "property": "Mössbauer parameters", "of": {"nucleus": "119Sn"}, "method": {"name": "r²SCAN+rVV10", "program": "dft", "known_error": "In our tests its isomer shifts missed 27 measured ones by 0.12 mm/s on average, and its splittings were typically a quarter off, and too large for tin(II)."}, "notes": ["The parameters are for atoms at rest. Velocities are for the γ ray of 23.87 keV. The splitting has the sign of eQVzz, for the excited level's tabulated quadrupole moment Q of −132 mb (Stone, IAEA, INDC(NDS)-0833, 2021).", "The isomer shift is against CaSnO₃ or SnO₂, from the density at the nucleus by a straight line that is fitted to the measured shifts of 27 sites. How well it ranks similar crystals hasn't been tested.", "Spin–orbit coupling is left out, which can move the gradients at and beside Sn and Te. In our tests it moved some heavy elements' by next to nothing, and Bi's in Bi₂Se₃ by over half.", "The remaining notes are on the crystal's structure and ground state.", "Without spin–orbit coupling, a narrow gap in r²SCAN+rVV10 of a compound of Sb, Te, Hg or Tl can be too wide as well as too narrow."], "values": {"sites": {"Sn": {"isomer_shift_mm_per_s": 1.09, "quadrupole_splitting_mm_per_s": -0.11, "Vzz_1e21_V_per_m2": 1.33, "asymmetry": 0.43, "Vzz_axis": "at 42° to its shortest bond (to S)"}}}, "structure": {"cell": {"a": 7.395, "c": 18.018}, "sites": [["Sn", "9d", 0.5, 0, 0.5], ["Te", "3b", 0, 0, 0.5], ["S", "6c", 0, 0, 0.2472], ["S", "18h", 0.1612, 0.8388, 0.0838]], "relaxed_in": "r²SCAN+rVV10", "starting_structure": "a calculated one from the Alexandria database"}, "ground_state": {"method": "r²SCAN+rVV10", "program": "dft", "energy_above_hull_meV_per_atom": 34, "magnetic_order": "none"}, "notes_on_the_results": {"notes": ["By Löwdin's projections, Sn's valence shell holds 1.18 s and 2.00 p electrons, of which the p orbital along the axis of Vzz holds 0.66 electrons, and the two across it 0.67 each on average. These counts move charge from anions to cations, so they compare only between sites with like neighbours, and to about 0.03 electron. In our tests an imbalance of under 0.2 electron followed the gradient poorly. In a few test crystals an s electron was worth about +3.6 mm/s of shift, and a p electron −0.4.", "The remaining notes are on the crystal's structure and ground state.", "The crystal's relaxation began in space group C2/m with 12 atoms in the primitive cell, and ended within 0.03 Å of the higher symmetry of space group R-3m."]}, "run_times": {"this_property": ["r²SCAN+rVV10 single point with electric field gradients (12 atoms, 5×5×5 k-mesh): 8 s on 16 vCPUs (AMD EPYC).", "r²SCAN+rVV10 single point (12 atoms, 5×5×5 k-mesh): 10 s on 16 vCPUs (AMD EPYC).", "Together these used 4.8 vCPU-minutes."]}}